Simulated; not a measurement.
{"formula": "BaBe2SnCl8", "space_group": "R-3", "property": "effective masses", "method": {"name": "r²SCAN+rVV10 without spin–orbit coupling or phonons, as the bare bands' conductivity masses, averaged over each edge's carriers at 300 K", "program": "The DFT code and BoltzTraP2 26.3.1", "known_error": "We have no test on bands as narrow as its holes', whose masses depend strongly on the functional, and whose real carriers often hop as small polarons, while in our tests the electrons' masses of 12 semiconductors were 8% off HSE06's."}, "notes": ["A carrier's mass is the harmonic mean over directions.", "The distance to the next band is the least at one k-point, among the states within 0.1 eV of the edge.", "Spin–orbit coupling on its heavy atoms can change the masses markedly.", "Coordinates of k are in the reciprocal axes of the conventional cell.", "The remaining notes are on the crystal's structure and ground state.", "The gap of a halide in r²SCAN+rVV10 is typically 25 to 35% too narrow, by our tests.", "With spin–orbit coupling a gap in r²SCAN+rVV10 is usually too narrow, so it needn't be nearer the real one than the gap without."], "caution": "Some of these results are doubtful; see the notes after them.", "values": {"electron_mass_mₑ": 1.8, "electron_masses_by_direction_mₑ": {"in the ab plane": 2.1, "along c": 1.4}, "electron_density_of_states_mass_mₑ": 4.3, "effective_density_of_conduction_states_at_300_K_per_cm3": 2.2e+20, "conduction_bottom_at": "zone-boundary point k = (0, 0, 1.5)", "distance_to_the_next_conduction_band_eV": 0.0, "hole_mass_mₑ": 3.3, "hole_masses_by_direction_mₑ": {"in the ab plane": 2.6, "along c": 8.4}, "hole_density_of_states_mass_mₑ": 8.8, "effective_density_of_valence_states_at_300_K_per_cm3": 6.6e+20, "valence_top_at": "near k = (0.15, 0.1, 0.2)", "distance_to_the_next_valence_band_eV": 0.83}, "structure": {"cell": {"a": 6.132, "c": 26.258}, "sites": [["Ba", "3a", 0, 0, 0], ["Be", "6c", 0, 0, 0.2555], ["Sn", "3b", 0, 0, 0.5], ["Cl", "6c", 0, 0, 0.3317], ["Cl", "18f", 0.0031, 0.3762, 0.4359]], "relaxed_in": "r²SCAN+rVV10", "starting_structure": "a calculated one from the Alexandria database"}, "ground_state": {"method": "r²SCAN+rVV10", "program": "dft", "energy_above_hull_meV_per_atom": 22, "magnetic_order": "none"}, "notes_on_the_results": {"notes": ["Two bands meet at the conduction bottom, to within 5 meV.", "HSE06 puts the conduction bottom at zone-boundary point k = (0.5, 0, 0.5), so the electrons' masses may differ from these."]}, "run_times": {"this_property": ["r²SCAN+rVV10 single point with band energies, 2 runs (12 atoms, 32 k-points): 11 s (bands at 1 k-point) and 23 s (bands at 35 k-points) on 4 vCPUs (Intel Xeon).", "r²SCAN+rVV10 single point with band energies, 4 runs (12 atoms, 32 k-points): from 8 s (bands at 271 k-points) to 21 s (bands at 320 k-points) on 16 vCPUs (Intel Xeon), summing to 54 s.", "BoltzTraP2, band interpolation and Boltzmann transport (12 atoms, 4 bands, 529 irreducible k-points): 5 s on 4 vCPUs (Intel Xeon).", "Together these used 17 vCPU-minutes."]}}